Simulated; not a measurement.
{"formula": "NbFeSb", "space_group": "F-43m", "property": "point defect", "of": {"defect": "Sb vacancy"}, "method": {"name": "DD-RSH-CAM supercell at one k-point, with the atoms held where r²SCAN left them after a search in PBEsol, and corrected for its size", "program": "VASP 6.6.1, with our DFT code for the band gap and the permittivities, and pydefect 0.10.1 for the correction"}, "notes": ["Each charge's spin was chosen at a k-point that splits degenerate levels, and in PBEsol unless another came close there, so a higher one may be the true one."], "caution": "Some of these results are doubtful; see the notes after them.", "values": {"host_band_gap_eV": 1.14, "stable_charges": null, "transition_levels": [{"charges": "0/-1", "above_valence_band_eV": null, "below_conduction_band_eV": null}]}, "structure": {"cell": {"a": 5.925}, "sites": [["Nb", "4a", 0, 0, 0], ["Fe", "4c", 0.25, 0.25, 0.25], ["Sb", "4b", 0.5, 0.5, 0.5]], "relaxed_in": "r²SCAN", "starting_structure": "a calculated one from the Materials Project"}, "ground_state": {"method": "r²SCAN", "program": "our DFT code", "energy_above_hull_meV_per_atom": 0, "magnetic_order": "none"}, "notes_on_the_results": {"notes": ["Charges from +3 to −3 were calculated, in a supercell of 48 atoms whose images lie 10.3 Å apart. There, at one mean-value k-point, away from Γ, VASP relaxed 19 defect structures with PBEsol, and then, with r²SCAN, the best at each charge that the defect held. A relaxation stops, often at its first step in the second functional, once it is predicted to gain under 4 meV more in the first or 8 meV in the second, and that gain is counted. One that runs out of steps may have up to 50 meV left. The size correction (after Kumagai and Oba) uses a static permittivity of 41.", "VASP then ran DD-RSH-CAM on five of the defect's structures and on the perfect cell, with the atoms held. Those are the states that were stable in r²SCAN or might become so, and the hybrid hasn't tested any other charge. The valence-band top is the perfect cell's highest level, moved by r²SCAN's step from its k-point to the true top, and the gap of 1.1 eV is DD-RSH-CAM's by our DFT code. These values leave out spin–orbit coupling, which hardly changes the ground state's gap. DD-RSH-CAM's share of exact exchange falls from 100% at short range to 4% at long range, which is the inverse of the crystal's electronic permittivity, and is half way between at 0.3 Å. Where a band edge is made of d levels whose shell isn't full, DD-RSH-CAM's gap can be far too wide: by 1 to 3 eV in the monoxides from MnO to NiO (Liu et al., 2020, J. Phys.: Condens. Matter 32, 015502). In our tests it is 0.7 eV too wide in TiO₂, whose shell is empty, and in LiCoO₂, whose cobalt has no moment, it is 6.5 eV where HSE06 gives 4.2.", "The study in r²SCAN has these doubts. A separate search, for the crystal's doping limits, found this defect lower, with a formation energy at the valence-band top of 9.05 eV at a charge of −4. So which charges are stable isn't settled, nor is any level or energy that this undercuts. The charge +1 would be stable if its energy weren't taken to move with the valence-band top from r²SCAN to HSE06. In our runs HSE06 gave about two thirds of such defects a positive charge, so any level near that band may be wrong, and +1 may be stable. The hybrid ran only on its structures, so a level beside a charge of −4 isn't settled here either.", "A carrier is widely spread in the hybrid. In so small a cell its exchange with itself and the size correction then make its level too deep, so that isn't settled.", "As the Fermi level rises through the gap, the defect's charge seems to go from 0 to −1. (0/−1) isn't settled, and came out 0.97 eV above the valence-band top and 0.17 eV below the conduction-band bottom. No positive state was found to be stable in the gap.", "Counting from the valence-band top, the study from r²SCAN's energies, in HSE06's gap of 1.3 eV, has (0/−1) at 0.71 eV; (−1/−2) at 0.82 eV; (−2/−3) at 0.92 eV. That puts (0/−1) 0.56 eV, (−1/−2) 0.45 eV and (−2/−3) 0.34 eV below HSE06's conduction-band bottom.", "At a charge of 0, with one unpaired electron, its 4 nearest Fe (at first 2.57 Å away) move about 0.05 Å inwards, and its 6 nearest Nb (at first 2.96 Å away) move by under 0.05 Å on average. At a charge of −1, with two unpaired electrons, its 4 nearest Fe (at first 2.57 Å away) move by under 0.05 Å on average, and its 6 nearest Nb (at first 2.96 Å away) move about 0.05 Å inwards.", "At a charge of 0, DD-RSH-CAM leaves a force of 1.0 eV/Å, net of any in the perfect cell, on an atom, so that state might gain up to some tenths of an eV by relaxing. At a charge of −1 a carrier has a wide orbital, which in so small a cell gains up to 0.10 eV too much by exchange with itself, so it may be bound that much less.", "At a charge of 0 and −1 the host's own atoms have taken moments in the hybrid, which the runs without spin lack. That can make it far too stable, so these levels and energies can't be trusted.", "In r²SCAN another spin lay about as low at a charge of −1, −2 and −3. The hybrid wasn't run with that spin, so such a charge may be more stable than it seems here.", "The remaining notes are on the crystal's structure and ground state.", "Without spin–orbit coupling, a narrow gap in r²SCAN of a compound of Sb, Te, Hg or Tl can be too wide as well as too narrow."], "on_the_method": {"known_error": "This sort of defect wasn't checked systematically, but donors' levels deeper than 0.1 eV were 0.4 eV from measured ones on average, and anion vacancies' 0.2 eV."}}, "run_times": {"this_property": ["Our DFT code, r²SCAN DFPT permittivity and Born charges with their ground state (3 atoms, 432 k-points, further k-points of its own for the field's response): 9 s on 4 vCPUs (AMD EPYC).", "Our DFT code, RPA@r²SCAN dielectric matrix at one q-point with its ground state (3 atoms, 2×2×2 k-mesh, 467 empty bands, 150 eV screening cutoff): 3 s on 4 vCPUs (AMD EPYC).", "Our DFT code, DD-RSH-CAM single point (3 atoms, 7×7×7 k-mesh): 17 s on 16 vCPUs (AMD EPYC).", "Our DFT code, DD-RSH-CAM's screened stand-in single point with band energies (3 atoms, 7×7×7 k-mesh, bands at 4 k-points): 39 s on 16 vCPUs (AMD EPYC).", "Our DFT code, r²SCAN single point (3 atoms, 6×6×6 k-mesh): 4 s on 4 vCPUs (AMD EPYC).", "Our DFT code, HSE06 single point with band energies (3 atoms, 7×7×7 k-mesh, bands at 4 k-points): 35 s on 16 vCPUs (AMD EPYC).", "Our DFT code, r²SCAN single point with band energies (3 atoms, 7×7×7 k-mesh, bands at 4 k-points): 4 s on 4 vCPUs (AMD EPYC).", "Our DFT code, r²SCAN DFPT Γ-point phonons, permittivity and Born charges with their ground state (3 atoms, 432 k-points, further k-points of its own for the field's response): 15 s on 4 vCPUs (AMD EPYC).", "pydefect, finite-size charge corrections, 28 runs: 1 to 3 s each on 4 vCPUs (AMD EPYC), summing to 57 s.", "Its runs, timed or not, include those on the perfect crystal, and the semilocal search for the defect's structures."]}}